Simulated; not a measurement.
{"fragment": "RhF6", "formula": "RhF6", "covered_by": "CH3*, 6 in the cell, or 6.0 a nm²", "face": "Rh(111)", "about": "Part of a network of reactions for the thermal atomic layer deposition of Rh on itself. The slab was cut from the crystal at rev-vdW-DF2's lattice (a = 3.811 Å), and is 6.6 Å thick, with its lowest 50% of atoms held. In rev-vdW-DF2's tests of this slab with Cl, CO and an adatom, a finer k-mesh than the energies' moved an energy of adsorption by up to 0.01 eV (0.6%), a wider cell (where the site was the same) by 0.04 eV (2.1%), and more held layers by 0.06 eV (3.0%), where the percentages are of those energies' mean size. The clean slab has no moment in rev-vdW-DF2, but r²SCAN+rVV10 has a magnetic state that is 3 meV an atom lower, which isn't used.", "method": "Plane-wave PAW DFT in our DFT code. rev-vdW-DF2 made the structures and vibrations, from starts that learned potentials proposed, and r²SCAN+rVV10, optB88-vdW and RPBE are single points on those structures. optB88-vdW is close kin to rev-vdW-DF2, so their agreement shows little. RPBE has no dispersion, so it binds large fragments too weakly, to the slab and to each other. A star marks what is adsorbed. Energies are electronic, with no zero-point energy unless they say so. PET-MAD ran with D3 dispersion. The slab is Rh64, with its lowest 32 atoms held, in a cell of 1.01 nm² by 25 Å, with a dipole correction. Its k-mesh is 2×2 shifted for structures and 3×3 shifted for energies, which are extrapolated from a Gaussian smearing of 0.2 eV. Each energy had a search for lower electronic states. rev-vdW-DF2's also tested for a magnet, and the other methods have spin only where it found one. In a bond or a structure the slab's atoms are marked (s) and the layer's (l), and z is from the slab's highest atom under the layer alone. Atoms count as bonded within 1.22 times the sum of their covalent radii plus 0.1 Å, and hollows of different stacking aren't told apart. Wavenumbers are with the slab held still, so by the reduced mass the stretch of a bond to one of its atoms is too low, by up to about half where that atom is much the lighter. The layer is held still too, so the stretch of a heavy atom's bond to one of its light atoms can be several times too low. The layer's copies are spectators, and whatever the equation names is added to them. Every structure has that same count, which stay whole on the slab but are arranged anew, and its energy is taken against the layer alone, as its own search arranged it, which needn't be the lowest way. What is added can squeeze the spectators into the rest of a small cell, which can cost more than on a wide face at this coverage. Only a metal atom that is added, bare or in a complex, may bond to spectators, and not if one of its ligands is their like. Any other bond to one counts as another species, and so as another step. Whether such a layer would form, or last at a process's temperature, isn't tested here.", "the_layer_alone_in_rev-vdW-DF2": {"copies_by_their_bonds": {"C to 1 Rh": 3, "C to 3 Rh": 3}}, "known_errors": ["Against 9 binding energies of H, O and small molecules on Ru, Rh and Ir, derived from measurements, the mean absolute error was 0.33 eV (29% of the mean size) in rev-vdW-DF2, 0.49 (43%) in r²SCAN+rVV10, 0.33 (29%) in optB88-vdW and 0.29 (25%) in RPBE. In rev-vdW-DF2, all of them were too strong. RPBE's error is mostly that of NH₃ and two alkanes, which it binds too weakly or not at all. In rev-vdW-DF2, 7 differences between them of over 0.2 eV (0.61 on average) were 25% off, and 100% had the right sign. So rev-vdW-DF2 missed our pass mark (0.2 eV and 25%, with differences under 50% off and 85% right in sign). Trends between faces are barely tested. No measured case had a halogen, a precursor or a large ligand, or was on Mo or a compound.", "In all 26 whole reactions that were checked against tabulated enthalpies (of metal halides, carbonyls and RuO₄), all four methods put the way from the gaseous precursor to the film too far uphill, by a mean 1.6 to 1.9 eV a molecule (47% to 57% of the mean size). Their spread doesn't show this error, and how it's shared among the steps is unknown.", "That check is of clean faces. Among spectators only two values were checked, water's binding among O on Ru and CO's barrier to burning among O on Rh (with 0.44 of a layer, against the measured 0.5), and the mean absolute error was 0.18 eV (20% of the mean size) in rev-vdW-DF2, 0.33 (37%) in r²SCAN+rVV10, 0.18 (21%) in optB88-vdW and 0.27 (30%) in RPBE. These are too few for a pass.", "A lower arrangement may exist. A fragment that is no step's reactant has seldom had such a start.", "Of 161 random states and tops on covered faces, a search twice as long from another seed found one lower by over 0.1 eV for 29 (18%), by 1.12 eV at most, and only a higher one for 25. It found one for 1 of the 2 that had none.", "In 14 random cases with no spin in the narrower cells, VASP's r²SCAN+rVV10 gave the saddles' heights over their two ends within 0.008 eV of this program's on average (1.0% of their mean size), and 0.04 eV at worst."], "search": "The learned potential PET-MAD relaxed 56 starts, and then 48 changes to the lowest. The starts brought the free molecule down onto the layer or into a hole in it, or took its poses from the clean face, so a lower form may lie behind a barrier. Another learned potential relaxed the lowest again. DFT relaxed 5 of the proposed structures.", "reaction": "RhF6(g) → RhF6*", "its_energy_eV": {"covered": {"rev-vdW-DF2": -4.9, "r²SCAN+rVV10": -5.62, "optB88-vdW": -5.18, "RPBE": -3.23, "range": "2.39 eV, 51% of their mean size (0.72 eV without RPBE)", "signs": "agree"}, "clean": {"rev-vdW-DF2": -4.08, "r²SCAN+rVV10": -4.72, "optB88-vdW": -4.31, "RPBE": -3.06}}, "rise_from_the_clean_face_eV": {"rev-vdW-DF2": -0.82, "r²SCAN+rVV10": -0.9, "optB88-vdW": -0.87, "RPBE": -0.17, "range": "0.73 eV, 106% of their mean size (0.08 eV without RPBE)", "signs": "agree"}, "entrance": "PET-MAD pressed the molecule through the layer onto the slab and lifted it off in several ways, and DFT relaxed only the highest point of the lowest one or two, with the height of its centre held and springs that keep its bonds from stretching far, which can raise it. A point whose layer then moved by over 0.8 Å is passed over, so the easiest way in may be lower. It lay 4.1 Å from the slab, and at -2.32 eV against the free molecule in rev-vdW-DF2. So no clear barrier over the gas was seen, but the potential may hide one further in. In rev-vdW-DF2 it takes 0.7 eV/Å to hold it there, so it's on a steep slope, and the top lies elsewhere. The layer moved by up to 0.7 Å in that relaxation, so a point further in may lie higher.", "in_rev-vdW-DF2": {"bonded": "F to 1 Rh (×3)", "bonded_on_the_clean_face": "F to 1 Rh (×3)", "bonds_to_the_slab_Å": {"F2–Rh(s)": [2.09], "F3–Rh(s)": [2.08], "F4–Rh(s)": [2.08]}, "own_bonds_Å": {"Rh1–F2": 2.0, "Rh1–F3": 2.0, "Rh1–F4": 2.0, "Rh1–F5": 1.89, "Rh1–F6": 1.89, "Rh1–F7": 1.89}, "bader_charge_e": -1.57, "bader_charges_e": {"Rh1": 1.83, "F2": -0.61, "F3": -0.61, "F4": -0.61, "F5": -0.53, "F6": -0.53, "F7": -0.53}, "work_function_eV": {"the_layer_alone": 4.39, "with_it": 6.81}, "moment_of_the_cell_μB": 0.76, "wavenumbers_cm-1": "53 53 73 102 118 118 187 188 194 220 221 237 324 336 336 446 446 451 581 581 601", "to_the_nearest_spectators_Å": ["F2–H(l) 2.16", "F3–H(l) 2.17", "F4–H(l) 2.17"], "structure_Å": "Rh1 0.00 0.00 3.14; F2 -0.16 1.60 1.96; F3 -1.31 -0.94 1.96; F4 1.46 -0.67 1.96; F5 -1.44 0.68 4.16; F6 0.13 -1.59 4.16; F7 1.31 0.91 4.15; Rh(s) 0.02 1.56 -0.12; Rh(s) -1.35 -0.78 -0.12; Rh(s) 1.36 -0.81 -0.12; H(l) 0.26 3.68 2.40; H(l) -3.33 -1.61 2.40; H(l) 3.06 -2.08 2.40"}, "notes_on_the_results": {"doubts": ["RhF6* has a moment, but r²SCAN+rVV10 would make the whole slab a magnet. So that method ran without spin, and its energy includes rev-vdW-DF2's change with spin, of -0.03 eV.", "RhF6* on the clean face has a moment, but r²SCAN+rVV10 would make the whole slab a magnet. So that method ran without spin, and its energy includes rev-vdW-DF2's change with spin, of -0.07 eV."]}, "run_times": ["a search for a fragment's layers with the learned potential PET-MAD (120 atoms): 3,478 s on 16 vCPUs (AMD EPYC).", "anneals by molecular dynamics, and relaxations with a learned potential, and not DFT (88 atoms): 118 s on one shared H100.", "relaxations with a learned potential, and not DFT, 2 runs (88 to 95 atoms): 1 to 3 s each on one shared H100.", "rev-vdW-DF2 relaxation of a slab in our DFT code, 10 runs (88 to 95 atoms): 44 to 456 s each on 16 vCPUs (AMD EPYC, Intel Xeon).", "rev-vdW-DF2 single point on a slab in our DFT code, with a search for lower electronic states, 9 runs (88 to 95 atoms): 33 to 881 s each on 16 vCPUs (AMD EPYC, Intel Xeon).", "a search for a fragment's poses with the learned potential PET-MAD (71 atoms): 843 s on 16 vCPUs (AMD EPYC).", "a search for a fragment's poses among spectators with the learned potential PET-MAD (95 atoms): 1,017 s on 16 vCPUs (AMD EPYC).", "r²SCAN+rVV10 single point on a slab in our DFT code, with a search for lower electronic states, 4 runs (88 to 95 atoms): 172 to 296 s each on 16 vCPUs (AMD EPYC, Intel Xeon).", "optB88-vdW single point on a slab in our DFT code, with a search for lower electronic states, 4 runs (88 to 95 atoms): 48 to 1,076 s each on 16 vCPUs (AMD EPYC, Intel Xeon).", "RPBE single point on a slab in our DFT code, with a search for lower electronic states, 4 runs (88 to 95 atoms): 86 to 453 s each on 16 vCPUs (AMD EPYC, Intel Xeon).", "rev-vdW-DF2 force constants of an adsorbate by finite differences in our DFT code, 2 runs (95 atoms): 441 to 788 s each on 16 vCPUs (AMD EPYC).", "rev-vdW-DF2 relaxation with a molecule's height held in our DFT code, with the learned potential PET-MAD choosing the steps, 2 runs (95 atoms): 422 to 436 s each on 16 vCPUs (AMD EPYC, Intel Xeon)."]}